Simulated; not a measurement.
{"formula": "MnV2Se4", "space_group": "C2/m", "property": "a calculation that gave no result", "of": {"calculation": "the electrons' response", "settings": {"functional": "hse06"}}, "method": {"name": "the electrons' response in HSE06, for the crystal as relaxed in r²SCAN", "program": "dft"}, "notes": ["The remaining notes are on the crystal's structure and ground state.", "r²SCAN can choose the wrong magnetic order, or give one to a crystal that really has none."], "caution": "The crystal's structure or ground state is in some doubt; see the notes after the results.", "structure": {"cell": {"a": 13.545, "b": 3.687, "c": 6.245, "beta": 115.35}, "sites": [["Mn", "2a", 0, 0, 0], ["V", "4i", 0.2548, 0, 0.2949], ["Se", "4i", 0.1199, 0, 0.4633], ["Se", "4i", 0.3588, 0, 0.0167]], "relaxed_in": "r²SCAN", "starting_structure": "a calculated one from the Open Quantum Materials Database"}, "ground_state": {"method": "r²SCAN", "program": "dft", "energy_above_hull_meV_per_atom": 1, "magnetic_order": "antiferromagnetic"}, "notes_on_the_results": {"notes": ["The electrons, or their response, did not reach self-consistency.", "The remaining notes are on the crystal's structure and ground state.", "In its magnetic order, a distortion shifts atoms by up to 0.02 Å, which is averaged out in the structure that is given.", "Without a U, the gap in r²SCAN of a compound with moments on an open d shell can be several times too narrow."]}, "run_times": {"this_calculation": ["HSE06 single point (14 atoms, 30 k-points, spin-polarised): 73 s on 16 vCPUs (AMD EPYC).", "HSE06 DFPT permittivity and Born charges with their ground state, stopped by an error, 2 runs (14 atoms, 30 k-points, spin-polarised): 27 min each on 32 vCPUs (AMD EPYC).", "Together these used 29 vCPU-hours."]}}